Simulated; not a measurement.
{"series": "The ions of TiH2Clₙ, in the gas", "what_changes": "the number of Cl ligands, n", "about": "These values are gathered from the members' own records, and the series may have further members that aren't given here. A pair of members is compared in the methods that have both. The methods disagree on it if two put it in opposite orders, each by more than any stated margin, and it's otherwise too close to tell if one is within that margin. Signs are counted likewise. A percentage is null where the mean size is within the margin. Agreement between methods doesn't show that they're right.", "quantities": [{"quantity": "the vertical ionisation energy, in eV", "methods_and_checks": ["Single points in PySCF, in a triple-zeta basis with diffuse functions (quadruple zeta for CCSD(T)), on ωB97X-D3(BJ) structures, with a shared spin–orbit shift and, unless the value is vertical, zero-point energy. A member may never have been made. The check that follows covers only the members that are marked as within it. On 24 measured vertical ionisation energies of transition metals' compounds (d⁰ and d¹⁰ halides and oxides, metallocenes and two carbonyls), ωB97M-V is off by a mean of 0.22 eV (2.3%), which passes the limit of 5% that was set beforehand, as do its trends."], "members": [{"member": "TiH2", "ωB97M-V": 7.67, "PBE0-D3(BJ)": 7.71, "r²SCAN-D4": 7.73, "B2GP-PLYP-D3(BJ)": 7.75, "CCSD(T)": 7.68}, {"member": "TiH2Cl", "ωB97M-V": 9.11, "PBE0-D3(BJ)": 8.99, "r²SCAN-D4": 8.78, "B2GP-PLYP-D3(BJ)": 8.99, "CCSD(T)": 8.95}, {"member": "TiH2Cl2", "ωB97M-V": 11.74, "PBE0-D3(BJ)": 11.44, "r²SCAN-D4": 11.26, "B2GP-PLYP-D3(BJ)": 11.54, "CCSD(T)": 11.53}], "agreement": {"margin": 0.05, "all methods": {"on_each_member's_sign": {"agree": 3, "disagree": 0}, "on_each_pair's_order": {"agree": 3, "disagree": 0}}, "PBE0-D3(BJ) against ωB97M-V": {"on_each_member's_sign": {"agree": 3, "disagree": 0}, "on_each_pair's_order": {"agree": 3, "disagree": 0}, "mean_difference": -0.127, "mean_absolute_difference_as_percent_of_the_mean_size": 1.6, "mean_absolute_difference_in_changes_between_members_as_percent_of_their_mean_size": 8.4}, "r²SCAN-D4 against ωB97M-V": {"on_each_member's_sign": {"agree": 3, "disagree": 0}, "on_each_pair's_order": {"agree": 3, "disagree": 0}, "mean_difference": -0.25, "mean_absolute_difference_as_percent_of_the_mean_size": 3.1, "mean_absolute_difference_in_changes_between_members_as_percent_of_their_mean_size": 13.3}, "B2GP-PLYP-D3(BJ) against ωB97M-V": {"on_each_member's_sign": {"agree": 3, "disagree": 0}, "on_each_pair's_order": {"agree": 3, "disagree": 0}, "mean_difference": -0.08, "mean_absolute_difference_as_percent_of_the_mean_size": 1.4, "mean_absolute_difference_in_changes_between_members_as_percent_of_their_mean_size": 6.9}, "CCSD(T) against ωB97M-V": {"on_each_member's_sign": {"agree": 3, "disagree": 0}, "on_each_pair's_order": {"agree": 3, "disagree": 0}, "mean_difference": -0.12, "mean_absolute_difference_as_percent_of_the_mean_size": 1.3, "mean_absolute_difference_in_changes_between_members_as_percent_of_their_mean_size": 5.4}}}, {"quantity": "the adiabatic ionisation energy, in eV", "methods_and_checks": ["Single points in PySCF, in a triple-zeta basis with diffuse functions (quadruple zeta for CCSD(T)), on ωB97X-D3(BJ) structures, with a shared spin–orbit shift and, unless the value is vertical, zero-point energy. A member may never have been made. Each ion has the lowest form that any start reached. Other isomers weren't searched for, and may lie lower. The check that follows covers only the members that are marked as within it. On 23 measured adiabatic ionisation energies of transition metals' compounds (small oxides, carbonyls, Cp compounds and three monofluorides), ωB97M-V is off by a mean of 0.22 eV (2.9%), which passes the limit of 5% that was set beforehand, as do its trends."], "members": [{"member": "TiH2", "note": "TiH2⁺ has 1 new H–H contact at a bonding distance (0.77 Å). So this value isn't comparable with an intact ion's.", "ωB97M-V": 6.9, "PBE0-D3(BJ)": 6.86, "r²SCAN-D4": 6.9, "B2GP-PLYP-D3(BJ)": 6.82, "CCSD(T)": 7.11}, {"member": "TiH2Cl", "note": "TiH2Cl⁺ has 1 new H–H contact at a bonding distance (0.77 Å). So this value isn't comparable with an intact ion's.", "ωB97M-V": 7.41, "PBE0-D3(BJ)": 7.38, "r²SCAN-D4": 7.51, "B2GP-PLYP-D3(BJ)": 7.37, "CCSD(T)": 7.6}, {"member": "TiH2Cl2", "note": "TiH2Cl2⁺ has 1 new H–H contact at a bonding distance (0.77 Å). So this value isn't comparable with an intact ion's.", "ωB97M-V": 7.83, "PBE0-D3(BJ)": 7.75, "r²SCAN-D4": 7.92, "B2GP-PLYP-D3(BJ)": 7.84, "CCSD(T)": 7.99}], "agreement": {"margin": 0.05, "all methods": {"on_each_member's_sign": {"agree": 3, "disagree": 0}, "on_each_pair's_order": {"agree": 3, "disagree": 0}}, "PBE0-D3(BJ) against ωB97M-V": {"on_each_member's_sign": {"agree": 3, "disagree": 0}, "on_each_pair's_order": {"agree": 3, "disagree": 0}, "mean_difference": -0.05, "mean_absolute_difference_as_percent_of_the_mean_size": 0.7, "mean_absolute_difference_in_changes_between_members_as_percent_of_their_mean_size": 5.4}, "r²SCAN-D4 against ωB97M-V": {"on_each_member's_sign": {"agree": 3, "disagree": 0}, "on_each_pair's_order": {"agree": 3, "disagree": 0}, "mean_difference": 0.0633, "mean_absolute_difference_as_percent_of_the_mean_size": 0.9, "mean_absolute_difference_in_changes_between_members_as_percent_of_their_mean_size": 10.8}, "B2GP-PLYP-D3(BJ) against ωB97M-V": {"on_each_member's_sign": {"agree": 3, "disagree": 0}, "on_each_pair's_order": {"agree": 3, "disagree": 0}, "mean_difference": -0.0367, "mean_absolute_difference_as_percent_of_the_mean_size": 0.6, "mean_absolute_difference_in_changes_between_members_as_percent_of_their_mean_size": 9.7}, "CCSD(T) against ωB97M-V": {"on_each_member's_sign": {"agree": 3, "disagree": 0}, "on_each_pair's_order": {"agree": 3, "disagree": 0}, "mean_difference": 0.187, "mean_absolute_difference_as_percent_of_the_mean_size": 2.5, "mean_absolute_difference_in_changes_between_members_as_percent_of_their_mean_size": 5.4}}}, {"quantity": "the adiabatic electron affinity, in eV", "methods_and_checks": ["Single points in PySCF, in a triple-zeta basis with diffuse functions (quadruple zeta for CCSD(T)), on ωB97X-D3(BJ) structures, with a shared spin–orbit shift and, unless the value is vertical, zero-point energy. A member may never have been made. Each ion has the lowest form that any start reached. Other isomers weren't searched for, and may lie lower. The check that follows covers only the members that are marked as within it. On 36 measured adiabatic electron affinities of transition metals' compounds (mostly oxides and carbonyls, with only two halides), ωB97M-V is off by a mean of 0.20 eV (9.8%), which passes the limit of 12% that was set beforehand, as do its trends."], "members": [{"member": "TiH2", "note": "It's within the check. The doublet of TiH2⁻ lies too close to its quartet to be sure of its spin.", "ωB97M-V": 0.54, "PBE0-D3(BJ)": 0.66, "r²SCAN-D4": 0.68, "B2GP-PLYP-D3(BJ)": 0.51, "CCSD(T)": 0.59}, {"member": "TiH2Cl", "ωB97M-V": 1.61, "PBE0-D3(BJ)": 1.56, "r²SCAN-D4": 1.49, "B2GP-PLYP-D3(BJ)": 1.47, "CCSD(T)": 1.46}, {"member": "TiH2Cl2", "ωB97M-V": 2.43, "PBE0-D3(BJ)": 2.3, "r²SCAN-D4": 2.06, "B2GP-PLYP-D3(BJ)": 2.19, "CCSD(T)": 2.22}], "agreement": {"margin": 0.05, "all methods": {"on_each_member's_sign": {"agree": 3, "disagree": 0}, "on_each_pair's_order": {"agree": 3, "disagree": 0}}, "PBE0-D3(BJ) against ωB97M-V": {"on_each_member's_sign": {"agree": 3, "disagree": 0}, "on_each_pair's_order": {"agree": 3, "disagree": 0}, "mean_difference": -0.02, "mean_absolute_difference_as_percent_of_the_mean_size": 6.6, "mean_absolute_difference_in_changes_between_members_as_percent_of_their_mean_size": 13.2}, "r²SCAN-D4 against ωB97M-V": {"on_each_member's_sign": {"agree": 3, "disagree": 0}, "on_each_pair's_order": {"agree": 3, "disagree": 0}, "mean_difference": -0.117, "mean_absolute_difference_as_percent_of_the_mean_size": 13.8, "mean_absolute_difference_in_changes_between_members_as_percent_of_their_mean_size": 27.0}, "B2GP-PLYP-D3(BJ) against ωB97M-V": {"on_each_member's_sign": {"agree": 3, "disagree": 0}, "on_each_pair's_order": {"agree": 3, "disagree": 0}, "mean_difference": -0.137, "mean_absolute_difference_as_percent_of_the_mean_size": 9.0, "mean_absolute_difference_in_changes_between_members_as_percent_of_their_mean_size": 11.1}, "CCSD(T) against ωB97M-V": {"on_each_member's_sign": {"agree": 3, "disagree": 0}, "on_each_pair's_order": {"agree": 3, "disagree": 0}, "mean_difference": -0.103, "mean_absolute_difference_as_percent_of_the_mean_size": 9.0, "mean_absolute_difference_in_changes_between_members_as_percent_of_their_mean_size": 13.8}}}, {"quantity": "the peak of the total cross section for ionisation by electrons, in Å²", "methods_and_checks": ["The binary-encounter-Bethe (BEB) model, on PySCF's Hartree–Fock orbitals with its threshold moved to DFT's ionisation energy, or on G₀W₀'s levels from ωB97X-D3(BJ). Both have core potentials beyond Ne. On 1 measured peak cross section of a transition metal's compound, BEB on Hartree–Fock's levels is off by 0.30 Å² (2.0%), but that is too few to judge."], "members": [{"member": "TiH2", "BEB on Hartree–Fock's levels": 5.47, "BEB on G₀W₀'s levels": 5.83}, {"member": "TiH2Cl", "BEB on Hartree–Fock's levels": 7.62, "BEB on G₀W₀'s levels": 8.25}, {"member": "TiH2Cl2", "BEB on Hartree–Fock's levels": 9.98, "BEB on G₀W₀'s levels": 11.1}], "agreement": {"BEB on G₀W₀'s levels against BEB on Hartree–Fock's levels": {"on_each_member's_sign": {"agree": 3, "disagree": 0}, "on_each_pair's_order": {"agree": 3, "disagree": 0}, "mean_difference": 0.703, "mean_absolute_difference_as_percent_of_the_mean_size": 9.1, "mean_absolute_difference_in_changes_between_members_as_percent_of_their_mean_size": 16.9}}}, {"quantity": "the mean static electronic polarisability, in Å³", "methods_and_checks": ["ωB97M-V without its VV10 term, in PySCF, with all electrons in x2c-TZVPPall and diffuse functions. The polarisability is the electronic part alone, from the dipole in small static fields. The check that follows covers only the members that are marked as within it. On 16 measured polarisabilities (of hydrides, halides, three metallocenes and OsO4), ωB97M-V is off by a mean of 0.31 Å³ (3.6%), which passes the limit of 6% that was set beforehand, as do its trends."], "members": [{"member": "TiH2", "ωB97M-V": 8.72}, {"member": "TiH2Cl", "ωB97M-V": 8.6}, {"member": "TiH2Cl2", "ωB97M-V": 10.2}]}]}